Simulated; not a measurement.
{"subject": "a clean grain boundary", "material": "Re (hcp)", "boundary": "Σ7 (21-30)[0001] symmetric tilt boundary", "method": "Plane-wave PAW DFT in our DFT code, at 0 K, without vibrations or spin–orbit coupling. The cell is a periodic bicrystal of 54 atoms, with two equivalent boundaries about 12 Å apart. r²SCAN relaxed its atoms (to 0.01 eV/Å, from a shaken start in place of the program's test for saddles) and its third vector, with the other two held at r²SCAN's bulk lattice. The boundary's energy is the bicrystal's excess over the perfect crystal, on the same k-points in the plane. The work of separation is the energy to part one boundary into two faces in the same repeat, so it has no plastic work and no larger reconstruction. The faces are as the cut leaves them, and may keep part of the boundary. r²SCAN relaxed the faces on a coarser mesh, and their energy is on the bicrystal's. The values in PBEsol and RPBE are single points on r²SCAN's structures, scaled evenly to each method's own bulk volume. The bicrystal's mesh has 100 k-points, a Gaussian smearing of 0.15 eV is extrapolated to none, and the smooth cutoff's middle is 450 eV in r²SCAN, 450 eV in PBEsol and 450 eV in RPBE. The search for lower electronic states was on for these energies.", "search": "Potentials only proposed the structures. 1,177 trials, many with annealing, varied the grains' slide and the boundary's number of atoms, in repeats of up to 2 coincidence cells. Most ran on the learned potential NEP89, and the learned potential PET-MAD ranked the best. The first two searches, which were independent, ended on the same energy. r²SCAN relaxed 6 candidates, and this is the lowest that ended soundly, or the simplest within 0.003 J/m² plus 0.7% of it. The cut is the weakest that the potential found among 38 flat and wavy ones, with the two weakest compared in r²SCAN.", "lab_check": "This sort missed its lab check, of clean boundaries in metals. The median of three of our higher-energy boundaries stood for a polycrystal. The energies were measured hot, and ours are at 0 K. Works of separation are unchecked.", "our_tests": "These are of samples from all our crystals. Of 62 boundaries searched again, about three times as long and from other seeds, 4 fell by 3 to 5% in energy and no other by over 1%. In 30, grains 1.7 times as thick changed the energy by 1.3% on average (at most 6.5%), and the excess volume by 0.03 Å (10% of its mean). Relaxing 13 again, with no symmetry and the program's own tolerances and test for saddles, left 12 within 0.5%, while one grain of the other transformed. On six, VASP's r²SCAN was within 3% of our DFT code's in the work of separation, and in the energy within 4%, or 0.003 J/m² for a twin of 0.02.", "doubts": ["Some of these results are doubtful; see the notes after them."], "geometry": {"relation": "The upper grain is the lower one turned by 180° about the boundary's normal.", "disorientation_deg": 21.8, "lower_grain's_directions": {"x": "[0001]", "y": "[4-510]"}, "r²SCAN_lattice_constants_A": [2.758, 2.758, 4.462], "in_series": ["symmetric tilt about [0001], at 21.8° (the tilt angle, which is 0° on (11-20))", "twins by 180° about the boundary's normal"]}, "boundary_energy_J_m2": {"r²SCAN": 1.596, "PBEsol": 1.695, "RPBE": 1.52}, "work_of_separation_J_m2": {"r²SCAN": 5.44, "PBEsol": 5.84, "RPBE": 4.75}, "agreement": "The methods agree on the sign of the boundary's energy, and span 11% of r²SCAN's value. The methods agree on the sign of the work of separation, and span 20% of r²SCAN's value.", "r²SCAN_plain_faces": {"about": "r²SCAN relaxed the perfect crystal's slab, 14 Å thick or more and in its smallest repeat, at the flat cut on this plane that the potential found weakest. Where the grains' planes differ, it's the mean of their two slabs. The work to those faces is the work of that cleaving less the boundary's energy.", "work_of_cleaving_the_perfect_crystal_J_m2": 6.7, "work_of_separation_to_those_faces_J_m2": 5.1}, "r²SCAN_form": {"about": "A bond joins atoms within 3.32 Å. An atom is disturbed if its nearest shells, of twelve or more atoms, lie, as a root mean square, over a tenth of the shortest bond from their places in either grain. A hole's radius is the distance from its middle to the nearest nucleus. Counts are for one boundary.", "excess_volume_A3_per_A2": 0.17, "repeat_in_coincidence_cells": 1, "repeat's_area_A2": 32.6, "the_boundary's_plane_is": "a mirror", "disturbed_atoms_per_nm2": 33.8, "net_bonds_missing_per_nm2": 0.0, "bonds_cut_in_separation_per_nm2": 55.3, "shortest_distances_A": {"bicrystal": {"Re–Re": 2.49}, "bulk": {"Re–Re": 2.74}}, "roomiest_hole's_radius_A": {"bicrystal": 2.01, "bulk": 1.94}}, "r²SCAN_sites": {"about": "The 12 most disturbed of the boundary's unlike sites, and then the bulk's.", "columns": ["element", "height_over_the_boundary_A", "in_each_repeat", "bonds", "shortest_bond_A", "mean_bond_A", "voronoi_volume_A3", "bader_charge_e"], "rows": [["Re", 0.0, 1, 13, 2.49, 2.86, 15.1, -0.07], ["Re", 0.0, 1, 11, 2.51, 2.8, 15.6, -0.01], ["Re", 1.28, 2, 11, 2.57, 2.7, 14.3, -0.04], ["Re", 0.0, 1, 12, 2.62, 2.75, 14.7, -0.04], ["Re", 1.64, 2, 14, 2.67, 2.94, 16.6, 0.03], ["Re", 2.49, 2, 11, 2.49, 2.71, 14.5, -0.01], ["Re", 1.38, 2, 12, 2.69, 2.75, 14.7, 0.01], ["Re", 3.03, 2, 12, 2.6, 2.78, 15.2, 0.0], ["Re", 2.8, 2, 12, 2.66, 2.75, 14.6, 0.0], ["Re", 3.85, 2, 12, 2.61, 2.76, 14.7, 0.0], ["Re", 4.59, 2, 12, 2.72, 2.78, 15.1, 0.02], ["Re", 5.06, 2, 12, 2.61, 2.75, 14.6, 0.0], ["Re", "bulk", null, 12, 2.74, 2.75, 14.7, 0.0]]}, "r²SCAN_other_forms": [{"repeat_in_coincidence_cells": 2, "boundary_energy_J_m2": 1.669, "excess_volume_A3_per_A2": 0.27}, {"repeat_in_coincidence_cells": 2, "boundary_energy_J_m2": 1.707, "excess_volume_A3_per_A2": 0.28}], "r²SCAN_structure": {"about": "The relaxed bicrystal, in Cartesian Å. One boundary lies at z = 12.36, and the other at about 0.", "cell": [[4.462, 0.0, 0.0], [0.0, 7.298, 0.0], [0.0, 0.0, 24.711]], "atoms": ["Re 1.12 1.56 0.00", "Re 1.12 6.35 0.00", "Re 3.35 4.98 0.00", "Re 3.35 2.53 1.28", "Re 1.12 4.05 1.38", "Re 3.35 7.18 1.64", "Re 1.12 1.48 2.49", "Re 3.35 4.71 2.80", "Re 1.12 6.23 3.03", "Re 3.35 2.08 3.85", "Re 1.12 3.67 4.10", "Re 3.35 6.75 4.59", "Re 1.12 0.99 5.06", "Re 3.35 4.17 5.55", "Re 1.12 5.74 5.83", "Re 3.35 1.56 6.52", "Re 1.12 3.13 6.80", "Re 3.35 6.31 7.30", "Re 1.12 0.54 7.77", "Re 3.35 3.63 8.26", "Re 1.12 5.22 8.50", "Re 3.35 1.07 9.33", "Re 1.12 2.59 9.56", "Re 3.35 5.82 9.87", "Re 1.12 0.12 10.71", "Re 3.35 3.25 10.97", "Re 1.12 4.77 11.07", "Re 3.35 5.74 12.36", "Re 3.35 0.95 12.36", "Re 1.12 2.32 12.36", "Re 1.12 4.77 13.64", "Re 3.35 3.25 13.74", "Re 1.12 0.12 14.00", "Re 3.35 5.82 14.85", "Re 1.12 2.59 15.15", "Re 3.35 1.07 15.38", "Re 1.12 5.22 16.21", "Re 3.35 3.63 16.45", "Re 1.12 0.54 16.94", "Re 3.35 6.31 17.41", "Re 1.12 3.13 17.91", "Re 3.35 1.56 18.19", "Re 1.12 5.74 18.88", "Re 3.35 4.17 19.16", "Re 1.12 0.99 19.66", "Re 3.35 6.75 20.13", "Re 1.12 3.67 20.62", "Re 3.35 2.08 20.86", "Re 1.12 6.23 21.69", "Re 3.35 4.71 21.91", "Re 1.12 1.48 22.22", "Re 3.35 7.18 23.07", "Re 1.12 4.05 23.33", "Re 3.35 2.53 23.43"]}, "notes_on_the_results": {"doubts": ["With all its atoms free, the cleaved cell's thin grains or its second boundary changed, and r²SCAN's work of separation was 3.51 J/m². So the half of it around that boundary was held, which can leave the work a few per cent high.", "On the final mesh the cleaved cell has a force of 0.4 eV/Å left, counting its held atoms."]}, "run_times": ["search for the boundary's low forms, on the learned potential NEP89 (in LAMMPS) and the learned potential PET-MAD, 2 runs: 321 to 323 s each on 16 vCPUs (Intel Xeon).", "r²SCAN relaxation of the bulk, in our DFT code (2 atoms): 26 s on 16 vCPUs (AMD EPYC).", "r²SCAN relaxation of one form of the boundary, with single points of it and of the perfect crystal, in our DFT code, 6 runs (54 to 112 atoms): 237 to 910 s each on 16 vCPUs (AMD EPYC, AMD EPYC 9755, Intel Xeon).", "r²SCAN single points of the bicrystal and the perfect crystal, in our DFT code (54 atoms): 1,358 s on 16 vCPUs (Intel Xeon).", "search for the weakest cut, on the learned potential PET-MAD, 2 runs (54 atoms): 77 to 89 s each on 16 vCPUs (AMD EPYC, Intel Xeon).", "r²SCAN relaxation and single point of the cleaved cell, in our DFT code, 4 runs (32 to 54 atoms): 505 to 1,599 s each on 16 vCPUs (Intel Xeon).", "PBEsol relaxation of the bulk, in our DFT code (2 atoms): 17 s on 16 vCPUs (AMD EPYC).", "PBEsol single points of the bicrystal and the perfect crystal, in our DFT code (54 atoms): 298 s on 16 vCPUs (Intel Xeon).", "PBEsol single point of the cleaved cell, in our DFT code (54 atoms): 248 s on 16 vCPUs (AMD EPYC).", "RPBE relaxation of the bulk, in our DFT code (2 atoms): 18 s on 16 vCPUs (AMD EPYC).", "RPBE single points of the bicrystal and the perfect crystal, in our DFT code (28 atoms): 199 s on 16 vCPUs (AMD EPYC).", "RPBE single point of the cleaved cell, in our DFT code (54 atoms): 329 s on 16 vCPUs (Intel Xeon).", "r²SCAN single points of the bicrystal and the perfect crystal, in our DFT code, 2 runs (110 to 112 atoms): 764 to 851 s each on 32 vCPUs (AMD EPYC, AMD EPYC 9755).", "search for the perfect crystal's weakest flat cut, on the learned potential PET-MAD (32 atoms): 29 s on 8 vCPUs (AMD EPYC)."]}